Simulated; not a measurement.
{"formula": "RbAg2ReBr8", "space_group": "P-1", "property": "Bader charges", "method": {"name": "r²SCAN+rVV10, with Bader's analysis of the density", "program": "our DFT code", "known_error": "In our tests on over 100 crystals, our DFT code's and VASP's mean charges of an element differed by 0.01 e in the median, and by about 0.3 e at most, in perchlorates, where our DFT code's match a calculation with all the electrons."}, "notes": ["Sites are numbered by element in the order of the structure's list, and are given only where an element's atoms differ by 0.05 e or more.", "A Bader charge is not an oxidation state: in a salt it's usually smaller, and in an alloy it also counts how the atoms share the space.", "Our own script averages the atoms' charges, and gives any maximum of the density on a bond between two like atoms of a non-metal or metalloid to those atoms.", "Electrons between the atoms, as in an electride, count as an atom's unless the density has a maximum there.", "The values leave out spin–orbit coupling.", "The remaining notes are on the crystal's structure and ground state.", "Without a U, r²SCAN+rVV10 can turn an insulating oxide or halide with moments into a metal.", "The magnetic orders were compared without spin–orbit coupling, which is strong on Re, and can change which is lowest.", "r²SCAN+rVV10 can give a metal moments that are too large, or that the real one lacks, and can choose the wrong order."], "caution": "The crystal's structure or ground state is in some doubt; see the notes after the results.", "structure": {"cell": {"a": 6.733, "b": 6.541, "c": 8.204, "alpha": 76.22, "beta": 85.75, "gamma": 85.95}, "sites": [["Rb", "1a", 0, 0, 0], ["Ag", "2i", 0.4792, 0.4955, 0.7652], ["Re", "1g", 0, 0.5, 0.5], ["Br", "2i", 0.0263, 0.5529, 0.7898], ["Br", "2i", 0.1767, 0.83, 0.3842], ["Br", "2i", 0.3283, 0.2867, 0.529], ["Br", "2i", 0.4915, 0.215, 0.0589]], "relaxed_in": "r²SCAN+rVV10", "starting_structure": "a calculated one from the Alexandria database"}, "values": {"mean_charges_e": {"Rb": 0.86, "Ag": 0.58, "Re": 1.48, "Br": -0.44}, "charges_of_unlike_sites_e": {"Br1": -0.49, "Br2": -0.47, "Br3": -0.39, "Br4": -0.41}, "mean_basin_volumes_Å3": {"Rb": 28.7, "Ag": 20.5, "Re": 14.7, "Br": 33.1}}, "ground_state": {"method": "r²SCAN+rVV10", "program": "our DFT code", "energy_above_hull_meV_per_atom": 49, "magnetic_order": "antiferromagnetic"}, "notes_on_the_results": {"notes": ["The remaining notes are on the crystal's structure and ground state.", "The crystal's relaxation moved far from the starting structure.", "The ground state's Fermi level lies about 0.3 eV below a gap of about 1.1 eV, with 2 holes between them for every 24 atoms."]}, "run_times": {"this_property": ["Our DFT code, r²SCAN+rVV10 single point with Bader charges (24 atoms, 140 k-points, spin-polarised): 7.0 min on 16 vCPUs (Intel Xeon)."]}}